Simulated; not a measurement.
{"formula": "Y2CrO6", "space_group": "C2/c", "property": "refractive index and optical absorption", "method": {"name": "r²SCAN by independent particles, moved to HSE06's gap, without excitons, local fields, phonons or spin–orbit coupling", "program": "dft", "known_error": "In our tests on 54 crystals with direct gaps over 1.2 eV, it missed the refractive index measured below the gap by 3% on average, while Abbe numbers were about a quarter too high, and absorption near the edge was often only half the measured."}, "notes": ["The chromate ion also absorbs light below this gap, by an excitation within the ion, so the gap is no edge of absorption. The onsets and the Abbe number are then too high, and the index too low.", "The onsets share the error of HSE06's gap. We have no test on chromates, and in our tests on 35 oxides of other early transition metals with wide gaps, HSE06 lay 1.0 eV above the measured edge of absorption on average.", "Coordinates of k are in the reciprocal axes of the conventional cell.", "The remaining notes are on the crystal's structure and ground state.", "The gap in r²SCAN is typically 20 to 30% too narrow, by our tests."], "structure": {"cell": {"a": 13.301, "b": 4.316, "c": 8.108, "beta": 108.49}, "sites": [["Y", "8f", 0.175, 0.0115, 0.0861], ["Cr", "4e", 0, 0.4571, 0.25], ["O", "8f", -0.0007, 0.2299, 0.4126], ["O", "8f", 0.1051, 0.3263, 0.8062], ["O", "8f", 0.2408, 0.4699, 0.6216]], "relaxed_in": "r²SCAN", "starting_structure": "a calculated one from the Open Quantum Materials Database"}, "values": {"refractive_index_at_long_wavelengths": 2.22, "electronic_permittivity": 4.94, "refractive_index_at_589_nm": 2.32, "refractive_index_at_589_nm_by_polarisation": {"along b": 2.3, "at 3° from c": 2.3, "nearly perpendicular to the bc plane": 2.37}, "birefringence_at_long_wavelengths": 0.05, "birefringence_at_589_nm": 0.079, "abbe_number": 15, "onset_of_direct_absorption_at_1_per_μm_eV": 3.22, "onset_above_band_gap_eV": 0.07, "onset_of_direct_absorption_at_10_per_μm_eV": 3.4, "direct_absorption_at_589_nm_per_μm": 0, "efficiency_of_an_ideal_solar_cell_0.5_μm_thick_by_direct_absorption_percent": 2.8}, "ground_state": {"method": "r²SCAN", "program": "dft", "energy_above_hull_meV_per_atom": 0, "magnetic_order": "none"}, "notes_on_the_results": {"notes": ["Every transition is moved up by 1.06 eV, which makes the least direct gap 3.14 eV, as in HSE06. That is also its band gap.", "The transition across r²SCAN's least direct gap, at the zone-boundary point k = (1, 0, 0), is weak: its Kane energy 2|p|²/m is 0.10 eV, as a mean over polarisations. The first transition at that point whose mean Kane energy is 1 eV or more lies 2.08 eV higher.", "Some polarisation reaches 1 per μm at 3.16 eV, and at 3.28 eV all of them do, a spread of 0.12 eV. The first polarisation lies at 3° from c and the last along b, 90° apart.", "Up to 10 eV, the mean ε₂, smoothed, has peaks of 1.7 at 3.5 eV, 4.0 at 4.5 eV, 5.2 at 5.6 eV and 6.0 at 7.6 eV.", "Sunlight (AM1.5G) offers 1.2 mA/cm² above the band gap of 3.14 eV, of which a film 500 nm thick on a mirror, with no reflection at its front, absorbs 1.1. With only the radiative loss of a perfect absorber with that gap, a film's efficiency would be 2.8%."]}, "run_times": {"this_property": ["HSE06 single point with band energies (18 atoms, 60 k-points, bands at 5 k-points): 28 s on 16 vCPUs (AMD EPYC).", "r²SCAN single point with independent-particle optics, 2 runs (18 atoms, 100 k-points): 16 s (1 k-point for the optics, 56 empty bands) and 6.3 min (80 empty bands) on 4 vCPUs (AMD EPYC).", "Together these used 34 vCPU-minutes."]}}